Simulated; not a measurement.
{"formula": "Cr", "space_group": "Im-3m", "property": "the elastic constants, and the bulk, shear and Young's moduli", "method": {"name": "small strains, starting from the crystal as relaxed in vdW-DF2", "program": "VASP 6.6.1", "run_in": "vdW-DF2", "as_run": ["VASP strained the relaxed crystal, in vdW-DF2."], "in_general": "The cell is strained slightly along each independent direction, its atoms are relaxed, and the elastic constants are read from the stresses, in the ground state's own method and magnetic order. The moduli are Hill's means for a dense polycrystal at 0 K. They say how a perfect crystal gives at first, and nothing of when it yields or breaks. Our DFT code, VASP or ABINIT gives the forces and stresses, and our own scripts fit the constants to them. Outside our DFT code they also relax the atoms, and they correct VASP's stress for its cutoff."}, "notes": ["VASP strained the relaxed crystal, in vdW-DF2."], "values": {"bulk_modulus_in_GPa": 165, "shear_modulus_in_GPa": 111, "Young's_modulus_in_GPa": 272}, "structure": {"cell": {"a": 2.918}, "sites": [["Cr", "2a", 0, 0, 0]], "relaxed_in": "vdW-DF2", "starting_structure": "a measured one from the Crystallography Open Database"}, "notes_on_the_results": {"notes": ["Elastic constants in GPa (atoms relaxed under strains of about 2%): C₁₁ = 382, C₁₂ = 56.3, C₄₄ = 85.2.", "A polycrystal, by Hill's mean: bulk modulus 165 GPa, shear modulus 111 GPa, Young's modulus 272 GPa, Poisson's ratio 0.23."]}, "run_times": {"this_calculation": ["The learned potential PET-OMat, finite-difference Hessian to precondition DFT's relaxation, 3 runs (2 atoms): 1 s each on 4 vCPUs (AMD EPYC), summing to 3 s.", "VASP, vdW-DF2 relaxation in a fixed cell for the elastic constants, 3 runs (2 atoms, 28×28×28 k-mesh, spin-polarised, 1 step): 2.1 to 9.8 min each on 16 vCPUs, summing to 21 min.", "Together these used 5.5 vCPU-hours."]}}